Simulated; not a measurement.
{"formula": "MoAs", "space_group": "Pnma", "property": "surface energy and work function", "of": {"face": "(0 0 1)", "termination": "As, with Mo at 0.72 Å beneath it as cut"}, "method": {"name": "r²SCAN on a slab", "program": "dft", "known_error": "In our r²SCAN tests, work functions were 0.2 eV too low on average and up to 0.7 (37 faces of 16 crystals), and five elements' mean surface energies within 21% of measurement; compounds' are untested."}, "notes": ["The surface stress is rough: in our test on one face of a metal, it went from 0.8 to 1.9 N/m with the mesh and the thickness.", "The cut breaks 19.6 Mo–As (2.54 to 2.69 Å) and 9.8 Mo–Mo (2.88 Å) bonds per nm², besides 9.8 As–As (2.98 Å) contacts, for the two new faces together.", "The slab is bare and stoichiometric. A learned potential (PET-OMat) chose its cut and starting positions, from which r²SCAN relaxed it. A reconstruction may have been missed, and no other thickness was tried.", "The remaining notes are on the crystal's structure and ground state.", "A real form can lie above another if it is made at high pressure or temperature. DFT can also misrank two forms, as r²SCAN puts rutile above anatase, and hcp Co above bcc."], "caution": "The crystal's structure or ground state is in some doubt; see the notes after the results.", "structure": {"cell": {"a": 6.038, "b": 3.382, "c": 6.373}, "sites": [["Mo", "4c", 0.0143, 0.25, 0.1823], ["As", "4c", 0.189, 0.25, 0.5698]], "relaxed_in": "r²SCAN", "starting_structure": "a calculated one from the Materials Project", "slab": {"atoms": 16, "thickness_A": 12.7, "surface_cell": {"a": 3.38, "b": 6.04, "gamma": 90.0}}}, "values": {"surface_energy_J_per_m2": 1.91, "work_function_eV": 4.69, "tensile_surface_stress_averaged_over_directions_N_per_m": 2.0, "outer_atoms_move_out_from_slab_middle_A": {"As": 0.05}}, "ground_state": {"method": "r²SCAN", "program": "dft", "energy_above_hull_meV_per_atom": 44, "magnetic_order": "none"}, "notes_on_the_results": {"notes": ["The remaining notes are on the crystal's structure and ground state.", "Another structure of this formula, one built by analogy with a form of MoP, in space group P-6m2, lies 6 meV per atom below the crystal."]}, "run_times": {"this_property": ["The learned potential PET-OMat, first guess at the structure, which DFT may not use (8 atoms): 8 s on 4 vCPUs (AMD EPYC).", "The learned potential PET-OMat, screening and relaxations of candidate slabs, 3 runs (at most 112 atoms): from 46 s (1 face) to 1.7 min (13 faces) on 16 vCPUs (Intel Xeon), summing to 3.4 min.", "r²SCAN relaxation in a fixed cell (24 atoms, 55 k-points, cell with vacuum, 6 steps): 9.6 min on 4 vCPUs (AMD EPYC 7R43).", "r²SCAN single point (24 atoms, 112 k-points, cell with vacuum): 35 s on 16 vCPUs (AMD EPYC).", "r²SCAN single point (8 atoms, 1,680 k-points): 51 s on 4 vCPUs (Intel Xeon 6975P-C).", "r²SCAN relaxation in a fixed cell, 2 runs (66 k-points, cell with vacuum): 18 s (16 atoms, 5 steps) and 55 s (24 atoms, 7 steps) on 16 vCPUs (AMD EPYC).", "r²SCAN single point, 4 runs: from 11 s (8 atoms, 1,584 k-points) to 46 s (24 atoms, 144 k-points, cell with vacuum) on 16 vCPUs (AMD EPYC), summing to 86 s.", "Together these used 2.5 vCPU-hours.", "These runs were for 3 cuts of its faces together."]}}